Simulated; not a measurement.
{"formula": "ScGeF7", "space_group": "P2_1/m", "property": "relaxed structure and formation energy", "method": {"name": "r²SCAN", "program": "dft", "known_error": "On oxides and halides in our tests, it missed measured formation enthalpies by 0.07 eV per atom and volumes by 1% on average. Its competing phases and elements may have used one too. Put on one zero, their energies agreed within 0.13 meV per atom in nine of ten, but about one magnetic run in fifty ended in another state."}, "notes": ["A learned potential took the relaxation's first steps, and DFT finished it. No distortion of lower symmetry was looked for, except any that an order of spins or orbitals brings, so the crystal may be unstable against one.", "The hull is built from a list of measured and predicted phases of these elements, in the same method. Most of those were relaxed by a learned potential and then loosely by DFT, which in a few left the potential's cell as it was.", "In our tests the cohesive energies of 22 transition metals missed by 0.4 eV per atom on average, and a compound carries its elements' errors in proportion.", "A label such as F1 counts that element's sites, in the structure's order.", "The formation energy is relative to hcp Sc (ferromagnetic in r²SCAN, unlike the real metal; the moments lower that metal by about 40 meV per Sc atom), diamond Ge and F₂ molecules.", "The gap of a halide in r²SCAN is typically 25 to 35% too narrow, by our tests."], "structure": {"cell": {"a": 5.544, "b": 5.267, "c": 7.853, "beta": 107.21}, "sites": [["Sc", "2e", 0.125, 0.25, 0.2005], ["Ge", "2e", 0.3429, 0.25, 0.7299], ["F", "2a", 0, 0, 0], ["F", "2e", 0.2697, 0.25, 0.4923], ["F", "2e", 0.4185, 0.25, 0.9614], ["F", "4f", 0.1073, 0.0031, 0.7077], ["F", "4f", 0.4206, 0.5091, 0.266]], "relaxed_in": "r²SCAN", "before_relaxation": {"source": "a guess, made by putting other elements into another crystal's structure, and relaxing or resizing it with learned potentials", "space_group": "P2_1/m", "cell": {"a": 5.52, "b": 5.275, "c": 7.779, "beta": 105.05}, "sites": [["Sc", "2e", 0.1409, 0.25, 0.1954], ["Ge", "2e", 0.3287, 0.25, 0.728], ["F", "2a", 0, 0, 0], ["F", "2e", 0.2762, 0.25, 0.4917], ["F", "2e", 0.3926, 0.25, 0.9614], ["F", "4f", 0.0951, 0.0027, 0.7042], ["F", "4f", 0.4309, 0.5113, 0.2626]]}}, "values": {"formation_energy_eV_per_atom": -3.343, "energy_above_hull_meV_per_atom": 0, "cohesive_energy_eV_per_atom": 4.91, "band_gap_eV": 6.06, "gap_is_direct": false, "least_direct_gap_eV": 6.17, "density_g_per_cm3": 3.8, "volume_Å3_per_atom": 12.17, "magnetic_order": "none", "dimensions_of_bonding": 3, "is_polar": false, "nearest_neighbours_Å": {"Ge–F": 1.74, "Sc–F": 2.01}, "neighbours": {"Sc": "7 F at 2.01 to 2.19 Å [1 more F at 2.83 Å]", "Ge": "6 F at 1.74 to 1.82 Å [GeF₆ octahedron]", "F1": "2 Sc at 2.01 Å (180° apart)", "F2, F4 and F5": "1 Ge at 1.79 to 1.82 Å and 1 Sc at 2.08 to 2.19 Å (Ge–F–Sc 155 to 172°)", "F3": "1 Ge at 1.74 Å"}, "shortest_distances_of_other_pairs_Å": {"Sc–Ge": 3.85}, "lowest_mixture_of_other_formulas": [{"formula": "GeF4", "space_group": "Cmce", "share_of_atoms": 0.556, "formation_energy_eV_per_atom": -2.532, "structure_is_from": "our own calculations"}, {"formula": "ScF3", "space_group": "Pm-3m", "share_of_atoms": 0.444, "formation_energy_eV_per_atom": -4.256, "structure_is_from": "the Materials Project"}], "energy_above_that_mixture_meV_per_atom": -45}, "notes_on_the_results": {"notes": ["Through its 7 F, Sc shares corners with 2 Sc and 5 Ge. Through its 6 F, Ge shares corners with 5 Sc.", "The GeF₄ in the mixture lies 4 meV per atom below a measured form, which is in space group I-43m (COD 1530188).", "Another structure of this formula, one built by analogy with a form of YSnF₇, in space group P2_1, lies 1 meV per atom below the crystal, which counts as a tie, and has nearly the same volume.", "No moments survive from a start with parallel spins.", "The band gap is indirect, from the zone-boundary point k = (0, 0, 0.5) to the zone-boundary point k = (0.5, 0, −0.5). The least direct gap lies at the zone-boundary point k = (0.5, 0, −0.5). Here k is in the reciprocal axes of the conventional cell."]}, "run_times": {"relaxation_and_ground_state": ["The learned potential PET-MAD, first guess at the structure, which DFT may not use (18 atoms): 13 s on 4 vCPUs (AMD EPYC).", "r²SCAN single point (18 atoms, 48 k-points, spin-polarised): 14 s on 4 vCPUs (AMD EPYC).", "r²SCAN single point (18 atoms, 180 k-points): 7 s on 16 vCPUs (AMD EPYC).", "r²SCAN relaxation (18 atoms, 48 k-points, 7 steps): 11 s on 16 vCPUs (AMD EPYC).", "r²SCAN single point with band energies (18 atoms, 48 k-points, bands at 100 k-points): 8 s on 16 vCPUs (AMD EPYC).", "r²SCAN single point with band energies, 2 runs (18 atoms, 48 k-points): 10 s (bands at 10 k-points) and 11 s (bands at 25 k-points) on 4 vCPUs (AMD EPYC).", "Together these used 10 vCPU-minutes."]}}